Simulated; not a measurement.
{"formula": "Mg14GaSb", "space_group": "P-6m2", "property": "plasma frequency and Fermi velocity", "method": {"name": "r²SCAN", "program": "The DFT code and BoltzTraP2 26.3.1", "known_error": "In our tests on 28 metals, its plasma frequencies missed the measured ones by 13% in the median and were mostly too high, most of all in the magnets Fe and FeSn, at 1.7 and 2.6 times the measured."}, "notes": ["BoltzTraP2 interpolated the bands from 2366 irreducible k-points. The sums over the Fermi surface are at 300 K, without spin–orbit coupling. The plasma frequency is Drude's, unscreened. All electrons are taken to have one mean free path λ, which isn't calculated. Correlations that make electrons heavier are left out."], "caution": "The crystal's structure or ground state is in some doubt; see the notes after the results.", "structure": {"cell": {"a": 6.287, "c": 10.297}, "sites": [["Mg", "2g", 0, 0, 0.2503], ["Mg", "3j", 0.8343, 0.1657, 0], ["Mg", "3k", 0.8336, 0.1664, 0.5], ["Mg", "6n", 0.4999, 0.5001, 0.2445], ["Ga", "1c", "1/3", "2/3", 0], ["Sb", "1d", "1/3", "2/3", 0.5]], "relaxed_in": "r²SCAN", "starting_structure": "a calculated one from the Materials Project"}, "values": {"plasma_frequency_eV": 4.52, "rms_fermi_velocity_1e5_m_per_s": 7.33, "resistivity_times_mean_free_path_1e-16_ohm_m2": 18.6, "lowest_plasma_frequency_eV": 4.34, "highest_plasma_frequency_eV": 4.86, "resistivity_times_mean_free_path_along_best_axis_1e-16_ohm_m2": 16.9, "resistivity_times_mean_free_path_along_worst_axis_1e-16_ohm_m2": 19.6}, "ground_state": {"method": "r²SCAN", "program": "dft", "energy_above_hull_meV_per_atom": 68, "magnetic_order": "none"}, "notes_on_the_results": {"notes": ["The plasma frequency is 4.34 eV in the ab plane and 4.86 along c, with a root mean square of 4.52. On their own k-mesh, these sums have 0.32 states per eV and atom at the Fermi level.", "The resistivity times λ is 19.6 × 10⁻¹⁶ Ω m² in the ab plane and 16.9 along c, with a harmonic mean of 18.6.", "The remaining notes are on the crystal's structure and ground state.", "Learned potentials relaxed some other structures of this formula and put them higher, and DFT didn't calculate them, so one may still be lower."]}, "run_times": {"this_property": ["r²SCAN single point with band energies, 12 runs (16 atoms, 196 k-points): from 19 s (bands at 64 k-points) to 2.5 min (bands at 1,183 k-points) on 16 vCPUs (Intel Xeon), summing to 11 min.", "BoltzTraP2, band interpolation and Boltzmann transport, 6 runs (16 atoms): from 7 s (9 bands, 64 irreducible k-points) to 88 s (10 bands, 2,366 irreducible k-points) on 4 vCPUs (AMD EPYC), summing to 2.5 min.", "Together these used 3.1 vCPU-hours."]}}